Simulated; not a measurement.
{"material": "amorphous SiO₂/largely crystalline HfO₂ with an oxide layer of Ga", "family": "dipole layers between amorphous silica and largely crystalline hafnia", "design": {"dopant": "Ga", "codopant": null, "share": 50}, "added_cations_1e14_per_cm2": {"Ga": 7.26}, "method": "Learned potentials made this structure. NEP89 quenched the two films, and PET-MAD relaxed them, and then, with every mass set to 25 u, melted the middle of the stack at 5000 K, held it at 3200 K for 4.5 ps, cooled it to 1400 K in 9 ps and then to 100 K, and relaxed it. r²SCAN at 500 eV (PAW, Γ point, dipole correction) then relaxed it for up to 12 steps, towards 0.12 eV/Å. Atoms tagged 0 stayed where the potentials put them, and those tagged 2 moved as one body. The undoped stacks' and crystalline oxides' values were calculated beforehand in the DFT code, with the same PAW files. A threshold shift is the vacuum step of a blank, which is the same stack with a layer of HfO₂, less this stack's.", "check_against_measurements": "This method missed its check: for six elements, differences between mean shifts were 0.32 V off, where 0.25 was allowed and predicting no change gives 0.44. That supports a large change's direction, and not its size. The other quantities are unchecked. No measured shift was compared for Ga.", "limits": "There is no silicon channel, gate metal or fixed charge, and the layer was put at the interface by hand. The potentials have no explicit long-range electrostatics. PET-MAD's energies favour large dipoles more than r²SCAN's do, so it probably exaggerates differences between layers. The slab's free faces can set its gap. The melt's height is fixed by an assumed volume for each oxide, which the added thickness mostly repeats.", "note": "This is one small glass. Its step scatters from glass to glass by 0.6 to 1.2 V, depending on the layer, so only the mean of many is a prediction. A state's shares are as the DFT code divides it among the atoms, and another division would give other shares.", "zero_of_the_shifts": "The blank only adds HfO₂ to HfO₂, which should shift nothing, yet its vacuum step lies 0.26 ± 0.05 V from that of the stack with no layer, for an unknown cause. So the zero of these shifts is unsure by about that much, and those from the blank were mostly more negative than the measured ones.", "threshold_shift_of_all_cells_V": {"mean": 0.137, "standard_error": 0.067, "cells": 128, "mean_from_the_stack_with_no_layer": 0.402}, "r2SCAN": {"vacuum_step_hafnia_less_silica_eV": -1.841, "slab_gap_eV": 3.654, "highest_filled_state_shares": {"Si": 0.0, "O": 0.94, "Hf": 0.05, "Ga": 0.01}, "lowest_empty_state_shares": {"Si": 0.02, "O": 0.55, "Hf": 0.06, "Ga": 0.38}, "threshold_shift_V": -0.076, "largest_force_left_eV_per_angstrom": 0.115, "dopants": {"Ga": {"effective_coordination_number": 3.79, "oxygen_bond_angstrom": 1.845, "share_of_its_oxygens_on_Si": 0.39, "share_of_its_oxygens_on_Hf": 0.52}}, "Si_O_Si_bridges": 44, "oxygens_on_one_Si": 8, "O_O_bonds": 0}, "structure_from_the_learned_potentials": {"cell_angstrom": [10.5, 10.5, 29.0], "elements": "Si Si O O Si O Si O O O O O Si O O O Si O O O O Si O O Si O O O O O Si O O O O O O Si O O Si O O O Si O O O O O O Si O Si O O O Si O Si Si O Si Si Si Si Si O Si O Si O O O O Hf O Hf O O Hf O O Hf Hf Hf O Hf Hf O Hf O O O O O O O O Hf Hf O O O Hf Hf O Hf O O O O O Hf O O Hf Hf O O O Hf O O O O O Hf O O O Hf Hf O O O O Hf Hf Hf O O O O O O O Ga O Ga Ga Ga O O Ga O Ga O O O Ga Ga O O", "tags": "11101100101010010100111100111001100011101110011100100000011110100000011022212222111112112111122221212221221222112112221111211121112221221121212111111111111111111111", "positions_angstrom": [[9.5, 8.057, 11.695], [0.046, 4.507, 11.513], [9.512, 7.783, 10.122], [8.092, 8.083, 7.929], [0.092, 2.326, 9.16], [7.994, 8.282, 12.211], [3.524, 4.917, 7.954], [3.116, 3.634, 7.01], [2.803, 1.058, 10.502], [4.098, 6.416, 5.462], [2.885, 3.353, 11.812], [0.769, 2.7, 6.033], [1.065, 8.333, 13.043], [2.774, 8.664, 6.432], [2.64, 6.227, 7.595], [7.626, 1.446, 9.878], [5.498, 5.743, 6.094], [10.495, 3.293, 10.452], [1.29, 6.825, 5.506], [4.812, 10.078, 6.026], [5.814, 10.076, 13.576], [2.862, 4.744, 11.007], [9.22, 5.41, 11.294], [4.982, 10.29, 10.926], [6.309, 0.128, 6.22], [5.06, 5.32, 7.601], [4.004, 6.438, 14.242], [1.361, 5.353, 11.117], [3.342, 4.534, 9.492], [6.863, 2.955, 7.664], [2.055, 2.389, 6.989], [5.042, 1.806, 9.257], [2.575, 8.039, 12.558], [10.346, 6.828, 7.848], [1.585, 2.335, 8.548], [8.13, 5.674, 8.942], [1.03, 8.698, 14.584], [5.253, 0.498, 12.399], [3.857, 1.183, 12.902], [6.619, 6.899, 6.038], [7.572, 2.162, 11.334], [10.29, 0.861, 9.757], [3.814, 5.839, 11.672], [3.594, 10.123, 8.461], [2.75, 7.057, 6.201], [6.781, 6.252, 11.094], [7.357, 3.713, 10.856], [5.25, 7.833, 12.392], [6.418, 1.572, 5.461], [9.166, 7.465, 5.607], [6.272, 1.735, 12.154], [3.431, 10.082, 6.855], [10.021, 4.987, 6.096], [7.791, 7.989, 6.321], [2.642, 0.963, 6.491], [6.151, 4.342, 5.487], [6.517, 0.387, 7.806], [3.878, 7.03, 12.748], [10.478, 7.17, 12.675], [4.121, 0.528, 9.727], [2.669, 1.757, 11.963], [9.66, 3.036, 8.016], [7.826, 5.198, 10.491], [9.029, 7.041, 8.768], [10.364, 6.546, 6.237], [6.956, 3.012, 6.03], [6.589, 1.735, 8.691], [8.534, 3.008, 5.634], [9.867, 3.431, 6.442], [0.061, 3.964, 13.018], [6.75, 7.215, 12.399], [7.341, 9.453, 5.768], [5.986, 7.525, 23.533], [8.379, 9.274, 21.525], [3.179, 0.524, 23.48], [5.696, 4.378, 18.34], [5.657, 2.274, 21.722], [9.796, 0.52, 22.011], [5.986, 0.525, 23.533], [3.129, 9.275, 21.523], [0.167, 7.571, 18.172], [6.452, 5.187, 16.24], [1.807, 4.149, 19.35], [2.623, 2.301, 19.439], [0.718, 4.109, 17.174], [7.13, 9.274, 23.11], [1.354, 5.966, 17.653], [8.263, 2.449, 19.298], [4.544, 7.524, 22.006], [9.136, 6.421, 17.482], [2.85, 9.272, 19.425], [7.904, 2.583, 14.788], [1.117, 0.747, 16.128], [5.657, 5.774, 21.721], [3.128, 2.275, 21.524], [0.737, 0.521, 23.536], [3.128, 5.777, 21.524], [6.581, 9.066, 18.548], [8.427, 4.025, 23.485], [8.427, 5.547, 19.403], [1.882, 5.771, 23.111], [5.986, 4.025, 23.534], [0.407, 9.273, 21.723], [1.509, 9.051, 17.519], [7.131, 5.773, 23.111], [1.882, 2.272, 23.111], [6.629, 6.227, 18.725], [7.131, 2.273, 23.111], [0.736, 4.022, 23.539], [3.177, 4.024, 23.479], [9.488, 9.263, 17.924], [4.245, 7.573, 19.826], [8.378, 2.275, 21.526], [5.301, 7.626, 18.01], [1.65, 7.568, 19.631], [3.178, 7.524, 23.482], [9.794, 7.522, 22.011], [4.545, 4.025, 22.007], [4.156, 9.389, 17.904], [9.615, 3.982, 19.982], [8.581, 4.028, 17.85], [2.811, 5.829, 19.34], [0.406, 5.772, 21.724], [3.724, 1.844, 17.757], [2.116, 3.438, 16.007], [9.362, 7.491, 19.84], [0.406, 2.272, 21.726], [5.466, 0.54, 18.318], [4.208, 0.523, 19.93], [1.675, 0.41, 19.435], [0.738, 7.522, 23.536], [1.883, 9.271, 23.11], [9.794, 4.022, 22.012], [4.198, 5.824, 17.835], [8.427, 7.524, 23.486], [8.428, 0.523, 23.484], [5.493, 8.034, 15.966], [8.24, 9.539, 19.481], [4.546, 0.526, 22.008], [0.184, 0.469, 17.954], [5.657, 9.275, 21.72], [6.994, 4.006, 19.84], [8.378, 5.776, 21.526], [4.283, 3.964, 19.749], [0.029, 9.396, 12.049], [9.844, 4.41, 15.591], [7.03, 0.761, 19.586], [10.356, 0.822, 11.567], [8.88, 1.399, 17.481], [7.493, 1.753, 16.317], [2.726, 1.735, 16.183], [1.96, 9.616, 15.79], [1.254, 1.334, 12.592], [6.997, 6.434, 13.79], [5.654, 6.382, 15.026], [3.52, 0.045, 15.468], [5.258, 9.78, 15.251], [6.254, 0.362, 16.361], [9.553, 0.625, 19.855], [8.891, 1.787, 12.207], [8.307, 5.123, 16.375], [9.396, 3.27, 14.13], [6.395, 2.498, 17.759], [0.841, 2.366, 18.183]]}, "structure_after_r2SCAN": {"cell_angstrom": [10.5, 10.5, 29.0], "elements": "Si Si O O Si O Si O O O O O Si O O O Si O O O O Si O O Si O O O O O Si O O O O O O Si O O Si O O O Si O O O O O O Si O Si O O O Si O Si Si O Si Si Si Si Si O Si O Si O O O O Hf O Hf O O Hf O O Hf Hf Hf O Hf Hf O Hf O O O O O O O O Hf Hf O O O Hf Hf O Hf O O O O O Hf O O Hf Hf O O O Hf O O O O O Hf O O O Hf Hf O O O O Hf Hf Hf O O O O O O O Ga O Ga Ga Ga O O Ga O Ga O O O Ga Ga O O", "tags": "11101100101010010100111100111001100011101110011100100000011110100000011022212222111112112111122221212221221222112112221111211121112221221121212111111111111111111111", "positions_angstrom": [[9.424, 8.187, 11.666], [0.011, 4.54, 11.53], [9.525, 7.751, 10.133], [8.092, 8.083, 7.929], [0.093, 2.352, 9.163], [7.89, 8.472, 12.043], [3.524, 4.917, 7.954], [3.116, 3.634, 7.01], [2.783, 1.12, 10.465], [4.098, 6.416, 5.462], [2.806, 3.426, 11.794], [0.769, 2.7, 6.033], [0.962, 8.553, 13.016], [2.774, 8.664, 6.432], [2.64, 6.227, 7.595], [7.591, 1.466, 9.902], [5.498, 5.743, 6.094], [10.497, 3.312, 10.478], [1.29, 6.825, 5.506], [4.812, 10.078, 6.026], [5.69, 10.162, 13.568], [2.8, 4.833, 11.014], [9.156, 5.402, 11.361], [4.967, 10.364, 10.901], [6.309, 0.128, 6.22], [5.06, 5.32, 7.601], [3.899, 6.875, 14.231], [1.285, 5.423, 11.092], [3.336, 4.612, 9.516], [6.863, 2.955, 7.664], [2.055, 2.389, 6.989], [5.023, 1.836, 9.208], [2.434, 8.211, 12.45], [10.346, 6.828, 7.848], [1.585, 2.335, 8.548], [8.13, 5.674, 8.942], [0.984, 9.077, 14.517], [5.196, 0.59, 12.358], [3.808, 1.274, 12.85], [6.619, 6.899, 6.038], [7.519, 2.228, 11.334], [10.256, 0.9, 9.75], [3.694, 5.918, 11.77], [3.594, 10.123, 8.461], [2.75, 7.057, 6.201], [6.76, 6.315, 11.098], [7.28, 3.762, 10.824], [5.129, 7.976, 12.164], [6.418, 1.572, 5.461], [9.166, 7.465, 5.607], [6.214, 1.828, 12.157], [3.431, 10.082, 6.855], [10.021, 4.987, 6.096], [7.791, 7.989, 6.321], [2.642, 0.963, 6.491], [6.151, 4.342, 5.487], [6.517, 0.387, 7.806], [3.762, 7.247, 12.671], [10.351, 7.362, 12.759], [4.098, 0.575, 9.699], [2.616, 1.826, 11.914], [9.66, 3.036, 8.016], [7.787, 5.24, 10.499], [9.029, 7.041, 8.768], [10.364, 6.546, 6.237], [6.956, 3.012, 6.03], [6.589, 1.735, 8.691], [8.534, 3.008, 5.634], [9.867, 3.431, 6.442], [0.06, 4.049, 13.068], [6.644, 7.413, 12.286], [7.341, 9.453, 5.768], [5.805, 8.149, 23.504], [8.197, 9.898, 21.497], [2.997, 1.148, 23.452], [5.654, 4.987, 18.327], [5.476, 2.899, 21.693], [9.614, 1.145, 21.982], [5.804, 1.149, 23.504], [2.948, 9.9, 21.495], [0.07, 8.184, 18.156], [6.341, 5.833, 16.251], [1.688, 4.784, 19.149], [2.489, 2.901, 19.378], [0.856, 4.777, 17.094], [6.949, 9.898, 23.082], [1.376, 6.69, 17.554], [8.028, 3.057, 19.332], [4.363, 8.149, 21.978], [9.133, 6.87, 17.526], [2.679, 9.897, 19.391], [7.775, 3.166, 14.804], [0.928, 1.33, 16.018], [5.476, 6.398, 21.692], [2.947, 2.9, 21.495], [0.555, 1.145, 23.508], [2.947, 6.402, 21.495], [6.453, 9.694, 18.482], [8.245, 4.65, 23.456], [8.259, 6.176, 19.418], [1.701, 6.396, 23.082], [5.804, 4.65, 23.506], [0.226, 9.897, 21.694], [1.356, 9.686, 17.468], [6.95, 6.398, 23.083], [1.7, 2.896, 23.082], [6.501, 6.9, 18.782], [6.95, 2.898, 23.083], [0.555, 4.647, 23.51], [2.996, 4.648, 23.45], [9.353, 9.872, 17.888], [4.082, 8.193, 19.8], [8.197, 2.9, 21.498], [5.176, 8.225, 17.993], [1.491, 8.188, 19.629], [2.997, 8.149, 23.454], [9.613, 8.146, 21.983], [4.364, 4.65, 21.978], [3.999, 9.966, 17.886], [9.441, 4.578, 19.9], [7.908, 4.69, 17.899], [2.73, 6.456, 19.294], [0.225, 6.397, 21.696], [3.527, 2.366, 17.719], [2.157, 4.015, 15.905], [9.208, 8.126, 19.815], [0.224, 2.897, 21.697], [5.307, 1.104, 18.3], [4.024, 1.142, 19.899], [1.489, 1.034, 19.391], [0.557, 8.146, 23.507], [1.702, 9.895, 23.081], [9.613, 4.646, 21.983], [4.124, 6.415, 17.82], [8.246, 8.149, 23.457], [8.246, 1.147, 23.455], [5.34, 8.565, 15.966], [8.101, 10.145, 19.446], [4.364, 1.15, 21.979], [0.019, 1.117, 17.899], [5.475, 9.899, 21.692], [6.78, 4.608, 19.967], [8.197, 6.401, 21.497], [4.115, 4.586, 19.728], [-0.06, 9.531, 11.976], [9.755, 4.901, 15.716], [6.853, 1.345, 19.602], [10.278, 0.942, 11.561], [8.692, 2.071, 17.486], [7.277, 2.348, 16.324], [2.597, 2.257, 16.109], [1.752, 10.178, 15.688], [1.216, 1.39, 12.556], [6.878, 6.824, 13.769], [5.537, 6.941, 15.0], [3.354, 0.574, 15.446], [5.083, 10.289, 15.246], [6.053, 0.948, 16.298], [9.386, 1.246, 19.817], [8.818, 1.852, 12.208], [8.188, 5.687, 16.39], [9.358, 3.744, 14.29], [6.122, 3.022, 17.753], [0.737, 2.994, 18.042]]}, "run_times": ["melt and quench of 2 cells with the learned potential PET-MAD, 64 runs (164 atoms): 2,658 to 6,344 s each on 4 vCPUs (AMD EPYC, Intel Xeon).", "r²SCAN relaxation, 128 runs (164 atoms): 89 to 1,094 s each on 16 vCPUs (AMD EPYC, Intel Xeon).", "HSE06 single point, 4 runs (164 atoms): 358 to 728 s each on 16 vCPUs (AMD EPYC, Intel Xeon)."]}